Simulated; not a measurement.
{"material": "amorphous SiO₂/largely crystalline HfO₂ with an oxide layer of 75% Lu and 25% La", "family": "dipole layers between amorphous silica and largely crystalline hafnia", "design": {"dopant": "La", "codopant": "Lu", "share": 75}, "added_cations_1e14_per_cm2": {"La": 1.81, "Lu": 5.44}, "method": "Learned potentials made this structure. NEP89 quenched the two films, and PET-MAD relaxed them, and then, with every mass set to 25 u, melted the middle of the stack at 5000 K, held it at 3200 K for 4.5 ps, cooled it to 1400 K in 9 ps and then to 100 K, and relaxed it. r²SCAN at 500 eV (PAW, Γ point, dipole correction) then relaxed it for up to 12 steps, towards 0.12 eV/Å. Atoms tagged 0 stayed where the potentials put them, and those tagged 2 moved as one body. The undoped stacks' and crystalline oxides' values were calculated beforehand in the DFT code, with the same PAW files. A threshold shift is the vacuum step of a blank, which is the same stack with a layer of HfO₂, less this stack's.", "check_against_measurements": "This method missed its check: for six elements, differences between mean shifts were 0.32 V off, where 0.25 was allowed and predicting no change gives 0.44. That supports a large change's direction, and not its size. The other quantities are unchecked. No measured shift was compared for Lu.", "limits": "There is no silicon channel, gate metal or fixed charge, and the layer was put at the interface by hand. The potentials have no explicit long-range electrostatics. PET-MAD's energies favour large dipoles more than r²SCAN's do, so it probably exaggerates differences between layers. The slab's free faces can set its gap. The melt's height is fixed by an assumed volume for each oxide, which the added thickness mostly repeats.", "note": "This is one small glass. Its step scatters from glass to glass by 0.6 to 1.2 V, depending on the layer, so only the mean of many is a prediction. A state's shares are as the DFT code divides it among the atoms, and another division would give other shares.", "zero_of_the_shifts": "The blank only adds HfO₂ to HfO₂, which should shift nothing, yet its vacuum step lies 0.26 ± 0.05 V from that of the stack with no layer, for an unknown cause. So the zero of these shifts is unsure by about that much, and those from the blank were mostly more negative than the measured ones.", "threshold_shift_of_all_cells_V": {"mean": -0.294, "standard_error": 0.073, "cells": 128, "mean_from_the_stack_with_no_layer": -0.029}, "r2SCAN": {"vacuum_step_hafnia_less_silica_eV": -1.607, "slab_gap_eV": 4.313, "highest_filled_state_shares": {"O": 0.96, "Si": 0.0, "Hf": 0.04, "La": 0.0, "Lu": 0.0}, "lowest_empty_state_shares": {"O": 0.34, "Si": 0.0, "Hf": 0.65, "La": 0.0, "Lu": 0.0}, "threshold_shift_V": 0.516, "largest_force_left_eV_per_angstrom": 0.107, "dopants": {"La": {"effective_coordination_number": 4.81, "oxygen_bond_angstrom": 2.447, "share_of_its_oxygens_on_Si": 0.5, "share_of_its_oxygens_on_Hf": 0.4}, "Lu": {"effective_coordination_number": 5.21, "oxygen_bond_angstrom": 2.198, "share_of_its_oxygens_on_Si": 0.44, "share_of_its_oxygens_on_Hf": 0.56}}, "Si_O_Si_bridges": 42, "oxygens_on_one_Si": 12, "O_O_bonds": 0}, "structure_from_the_learned_potentials": {"cell_angstrom": [10.5, 10.5, 29.0], "elements": "O O O Si O O Si Si O O O O O O Si O O Si Si O O O Si O O Si Si Si Si O O O Si Si O O O O O O O O O Si O Si O O O O O O Si Si Si O Si O Si O Si O O Si O Si Si O O O O O O O Hf Hf O O O Hf O O O Hf O Hf Hf O O O O Hf O Hf O O Hf O Hf O Hf O O Hf O Hf O O O O O O Hf O O O O Hf Hf Hf O O O O O Hf O Hf O O O Hf Hf Hf O O Hf O Hf O O O O O La O Lu Lu La O Lu Lu O O O Lu O O O O O Lu O O", "tags": "01010100010011000111100111110000001010000111001100110011100000001111001121211112211112222111111121111222212212222111221122211112121121122122112111111111111111111111", "positions_angstrom": [[1.491, 1.993, 8.666], [4.273, 4.248, 14.565], [9.067, 2.102, 5.16], [8.381, 6.576, 13.195], [9.126, 8.83, 7.318], [2.078, 5.796, 14.399], [10.117, 4.784, 8.042], [3.852, 3.66, 6.329], [1.049, 8.034, 7.385], [5.049, 8.515, 10.038], [8.272, 7.332, 5.318], [5.706, 0.946, 7.887], [7.359, 2.343, 9.388], [0.532, 10.077, 8.76], [5.2, 6.271, 6.944], [8.322, 10.027, 5.123], [3.523, 3.583, 7.889], [0.622, 0.959, 9.561], [3.574, 5.476, 13.767], [2.048, 4.568, 9.853], [8.926, 7.5, 11.931], [2.605, 4.09, 5.417], [10.39, 8.672, 8.32], [1.033, 0.853, 11.091], [6.802, 2.673, 16.858], [5.824, 7.515, 14.598], [8.814, 2.849, 10.011], [2.293, 5.828, 10.871], [1.323, 4.971, 5.791], [8.034, 4.657, 5.514], [4.728, 7.453, 5.938], [4.507, 6.543, 8.391], [7.152, 0.854, 8.638], [3.943, 8.838, 6.234], [2.779, 7.212, 10.08], [4.949, 4.838, 6.239], [9.594, 4.281, 9.56], [9.481, 3.463, 7.338], [6.614, 1.457, 5.441], [8.233, 0.871, 7.419], [0.058, 4.29, 5.052], [7.235, 10.093, 9.658], [3.645, 0.876, 12.548], [3.911, 7.859, 9.084], [1.112, 4.947, 7.42], [1.286, 8.006, 5.772], [9.618, 1.51, 9.591], [3.513, 2.63, 10.406], [4.82, 10.1, 5.807], [6.773, 6.34, 7.205], [3.235, 5.362, 12.119], [10.13, 7.849, 9.684], [9.26, 3.594, 5.721], [5.319, 1.043, 6.297], [2.615, 3.17, 9.174], [6.447, 9.739, 12.085], [4.409, 1.724, 11.374], [9.29, 6.03, 7.402], [9.034, 8.709, 5.693], [0.013, 8.662, 5.044], [8.076, 6.075, 6.321], [2.578, 8.879, 5.383], [1.52, 6.485, 5.294], [8.101, 0.973, 5.796], [9.708, 6.32, 14.132], [5.879, 9.778, 10.585], [10.431, 7.632, 11.282], [0.561, 8.858, 12.116], [3.565, 8.89, 7.813], [4.25, 2.17, 5.901], [4.963, 0.578, 10.365], [5.606, 2.364, 12.267], [6.774, 5.424, 23.25], [3.332, 9.793, 21.256], [4.062, 5.661, 23.35], [4.562, 9.187, 19.666], [2.545, 8.062, 16.708], [7.306, 7.565, 13.947], [8.794, 3.566, 14.835], [4.179, 1.758, 23.389], [8.086, 0.309, 23.392], [5.958, 0.089, 19.923], [7.184, 4.318, 20.139], [1.59, 7.908, 18.531], [0.954, 2.297, 14.234], [6.844, 7.351, 22.563], [1.28, 3.617, 21.78], [5.141, 7.374, 23.783], [10.36, 3.541, 23.369], [4.64, 6.733, 13.83], [10.326, 10.224, 14.344], [3.717, 9.561, 15.944], [0.12, 4.471, 16.534], [0.315, 1.127, 15.618], [8.279, 1.428, 20.964], [2.595, 9.25, 14.285], [9.437, 9.131, 23.185], [2.093, 5.877, 18.202], [2.756, 1.172, 18.075], [5.968, 6.936, 16.108], [8.616, 3.536, 16.792], [7.903, 8.109, 23.956], [8.19, 6.234, 21.419], [9.053, 5.161, 22.943], [5.57, 2.008, 21.956], [3.643, 5.643, 19.603], [2.593, 2.168, 22.308], [4.773, 5.448, 21.535], [1.234, 1.976, 18.971], [2.208, 5.074, 22.786], [2.857, 0.05, 23.549], [8.362, 9.065, 21.474], [6.264, 3.93, 21.801], [8.367, 0.032, 18.615], [4.992, 7.247, 19.25], [2.323, 4.152, 20.083], [10.136, 6.821, 23.429], [4.052, 8.988, 23.019], [6.305, 6.366, 17.908], [9.192, 8.814, 19.36], [4.51, 3.708, 23.864], [5.37, 0.069, 23.509], [7.898, 3.348, 22.848], [5.001, 9.58, 17.655], [2.566, 7.204, 20.394], [8.834, 5.512, 19.663], [2.685, 9.704, 18.839], [9.264, 1.853, 22.726], [1.973, 0.33, 16.392], [0.085, 0.403, 23.337], [7.632, 5.267, 12.735], [9.706, 1.418, 19.397], [6.706, 0.168, 21.884], [1.234, 4.002, 18.146], [10.442, 7.177, 19.871], [2.756, 7.401, 23.245], [1.566, 0.272, 21.816], [9.67, 1.791, 17.161], [1.172, 6.878, 22.038], [5.677, 8.822, 21.616], [0.238, 1.935, 21.27], [10.363, 5.084, 21.324], [0.714, 8.847, 22.152], [4.878, 4.922, 18.096], [8.759, 0.024, 12.324], [8.728, 2.693, 11.627], [0.33, 4.419, 14.462], [1.7, 0.129, 12.896], [0.881, 7.906, 15.007], [4.601, 1.005, 15.684], [6.309, 0.777, 17.91], [4.639, 3.255, 16.47], [4.532, 1.9, 18.372], [0.822, 6.271, 11.456], [0.131, 10.227, 20.034], [7.408, 3.257, 13.128], [7.804, 7.34, 19.012], [9.77, 3.726, 18.982], [7.586, 1.1, 13.802], [10.42, 8.536, 17.66], [2.529, 3.009, 17.009], [5.543, 0.526, 13.741], [5.339, 9.066, 14.759], [7.979, 5.236, 17.692]]}, "structure_after_r2SCAN": {"cell_angstrom": [10.5, 10.5, 29.0], "elements": "O O O Si O O Si Si O O O O O O Si O O Si Si O O O Si O O Si Si Si Si O O O Si Si O O O O O O O O O Si O Si O O O O O O Si Si Si O Si O Si O Si O O Si O Si Si O O O O O O O Hf Hf O O O Hf O O O Hf O Hf Hf O O O O Hf O Hf O O Hf O Hf O Hf O O Hf O Hf O O O O O O Hf O O O O Hf Hf Hf O O O O O Hf O Hf O O O Hf Hf Hf O O Hf O Hf O O O O O La O Lu Lu La O Lu Lu O O O Lu O O O O O Lu O O", "tags": "01010100010011000111100111110000001010000111001100110011100000001111001121211112211112222111111121111222212212222111221122211112121121122122112111111111111111111111", "positions_angstrom": [[1.491, 1.993, 8.666], [4.13, 4.362, 14.415], [9.067, 2.102, 5.16], [8.169, 6.644, 13.036], [9.126, 8.83, 7.318], [1.904, 5.859, 14.234], [10.117, 4.784, 8.042], [3.852, 3.66, 6.329], [1.049, 8.034, 7.385], [4.982, 8.497, 10.05], [8.272, 7.332, 5.318], [5.706, 0.946, 7.887], [7.343, 2.352, 9.367], [0.517, 10.082, 8.752], [5.2, 6.271, 6.944], [8.322, 10.027, 5.123], [3.523, 3.583, 7.889], [0.6, 0.969, 9.535], [3.409, 5.57, 13.619], [1.925, 4.584, 9.786], [8.766, 7.58, 11.808], [2.605, 4.09, 5.417], [10.39, 8.672, 8.32], [1.032, 0.875, 11.05], [6.54, 2.871, 16.681], [5.601, 7.614, 14.433], [8.793, 2.868, 9.984], [2.166, 5.854, 10.784], [1.323, 4.971, 5.791], [8.034, 4.657, 5.514], [4.728, 7.453, 5.938], [4.507, 6.543, 8.391], [7.152, 0.854, 8.638], [3.943, 8.838, 6.234], [2.675, 7.217, 9.992], [4.949, 4.838, 6.239], [9.581, 4.291, 9.552], [9.481, 3.463, 7.338], [6.614, 1.457, 5.441], [8.233, 0.871, 7.419], [0.058, 4.29, 5.052], [7.153, 10.126, 9.7], [3.537, 0.985, 12.56], [3.868, 7.846, 9.067], [1.112, 4.947, 7.42], [1.286, 8.006, 5.772], [9.592, 1.514, 9.587], [3.451, 2.717, 10.4], [4.82, 10.1, 5.807], [6.773, 6.34, 7.205], [3.124, 5.365, 11.994], [10.08, 7.848, 9.653], [9.26, 3.594, 5.721], [5.319, 1.043, 6.297], [2.566, 3.201, 9.144], [6.289, 9.796, 12.083], [4.301, 1.748, 11.334], [9.29, 6.03, 7.402], [9.034, 8.709, 5.693], [0.013, 8.662, 5.044], [8.076, 6.075, 6.321], [2.578, 8.879, 5.383], [1.52, 6.485, 5.294], [8.101, 0.973, 5.796], [9.501, 6.36, 13.952], [5.752, 9.804, 10.573], [10.319, 7.668, 11.255], [0.425, 8.894, 12.098], [3.565, 8.89, 7.813], [4.25, 2.17, 5.901], [4.78, 0.559, 10.33], [5.543, 2.365, 12.162], [6.417, 5.653, 23.018], [2.967, 10.023, 21.009], [3.705, 5.89, 23.118], [4.269, 9.371, 19.457], [2.261, 8.19, 16.569], [7.1, 7.625, 13.808], [8.617, 3.646, 14.674], [3.822, 1.988, 23.157], [7.729, 0.539, 23.16], [5.627, 0.304, 19.703], [6.814, 4.587, 19.906], [1.259, 8.14, 18.349], [0.687, 2.304, 14.046], [6.487, 7.581, 22.332], [0.923, 3.846, 21.549], [4.784, 7.603, 23.551], [10.003, 3.771, 23.137], [4.431, 6.859, 13.624], [10.09, 10.228, 14.237], [3.476, 9.663, 15.863], [-0.144, 4.658, 16.312], [-0.061, 1.212, 15.447], [7.932, 1.652, 20.738], [2.442, 9.303, 14.171], [9.08, 9.361, 22.953], [1.726, 6.095, 18.024], [2.424, 1.405, 17.834], [5.691, 6.967, 15.911], [8.357, 3.732, 16.624], [7.546, 8.339, 23.724], [7.832, 6.463, 21.187], [8.695, 5.39, 22.712], [5.212, 2.237, 21.724], [3.298, 5.861, 19.393], [2.236, 2.397, 22.076], [4.416, 5.678, 21.303], [0.917, 2.193, 18.758], [1.851, 5.303, 22.555], [2.5, 0.28, 23.317], [8.004, 9.294, 21.243], [5.907, 4.159, 21.57], [8.041, 0.23, 18.402], [4.685, 7.408, 19.099], [1.992, 4.362, 19.874], [9.778, 7.05, 23.198], [3.695, 9.217, 22.787], [5.985, 6.533, 17.744], [8.85, 9.022, 19.136], [4.152, 3.938, 23.632], [5.013, 0.298, 23.278], [7.54, 3.578, 22.616], [4.867, 9.578, 17.474], [2.238, 7.444, 20.182], [8.51, 5.738, 19.446], [2.463, 9.917, 18.516], [8.907, 2.082, 22.494], [1.664, 0.511, 16.154], [-0.272, 0.633, 23.105], [7.429, 5.342, 12.541], [9.378, 1.622, 19.179], [6.349, 0.398, 21.652], [0.931, 4.206, 17.929], [10.11, 7.412, 19.71], [2.398, 7.631, 23.013], [1.209, 0.501, 21.584], [9.363, 1.961, 16.991], [0.815, 7.108, 21.806], [5.32, 9.052, 21.384], [-0.116, 2.161, 21.037], [9.991, 5.287, 21.078], [0.357, 9.077, 21.92], [4.535, 5.101, 17.91], [8.608, 0.029, 12.239], [8.691, 2.749, 11.595], [0.143, 4.48, 14.247], [1.567, 0.289, 12.918], [0.668, 7.974, 14.819], [4.418, 1.092, 15.647], [5.995, 0.923, 17.664], [4.404, 3.452, 16.345], [4.218, 2.037, 18.188], [0.707, 6.297, 11.407], [-0.162, 10.434, 19.777], [7.272, 3.33, 12.997], [7.491, 7.548, 18.796], [9.439, 3.931, 18.73], [7.486, 1.158, 13.754], [10.095, 8.718, 17.452], [2.263, 3.239, 16.808], [5.433, 0.608, 13.725], [5.131, 9.155, 14.672], [7.676, 5.443, 17.479]]}, "run_times": ["melt and quench of 2 cells with the learned potential PET-MAD, 64 runs (164 atoms): 2,063 to 4,478 s each on 4 vCPUs (AMD EPYC, Intel Xeon).", "r²SCAN relaxation, 128 runs (164 atoms): 134 to 1,118 s each on 16 vCPUs (AMD EPYC, Intel Xeon).", "HSE06 single point, 4 runs (164 atoms): 460 to 933 s each on 16 vCPUs (AMD EPYC, Intel Xeon)."]}